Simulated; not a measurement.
{"formula": "AcIF2", "space_group": "P-3m1", "property": "refractive index and optical absorption", "method": {"name": "r²SCAN+rVV10 by independent particles, moved to HSE06's gap, without excitons, local fields, phonons or spin–orbit coupling", "program": "dft", "known_error": "In our tests on 54 crystals with direct gaps over 1.2 eV, it missed the refractive index measured below the gap by 3% on average, while Abbe numbers were about a quarter too high, and absorption near the edge was often only half the measured."}, "notes": ["Local fields would lower the index and the absorption most for light polarised perpendicular to its layers. In our tests on four layered semiconductors, that index less the one within the layers was 0.2 to 0.6 too high, so a large birefringence may be half the real one, and a small one many times too small or of the wrong sign. If p, d or f levels of I form a band edge, spin–orbit coupling mixes them, which can brighten a weak or forbidden transition, though not one that parity forbids, and can shrink the spread between polarisations.", "The onsets rest on HSE06's gap, which is too narrow in such halides, and leave out excitons, which lower a real edge and so take back part of that error. In our tests on five, that gap lay from 1.5 eV under the measured edge of absorption to 0.3 above it.", "The remaining notes are on the crystal's structure and ground state.", "The gap of a halide in r²SCAN+rVV10 is typically 25 to 35% too narrow, by our tests.", "With spin–orbit coupling a gap in r²SCAN+rVV10 is usually too narrow, so it needn't be nearer the real one than the gap without."], "caution": "Some of these results are doubtful; see the notes after them.", "structure": {"cell": {"a": 4.344, "c": 11.736}, "sites": [["Ac", "2d", "1/3", "2/3", 0.1545], ["I", "2d", "1/3", "2/3", 0.6469], ["F", "2c", 0, 0, 0.1358], ["F", "2d", "1/3", "2/3", 0.941]], "relaxed_in": "r²SCAN+rVV10", "starting_structure": "a guess, made by putting other elements into another crystal's structure, and relaxing or resizing it with learned potentials"}, "values": {"refractive_index_at_long_wavelengths": 1.89, "electronic_permittivity": 3.57, "refractive_index_at_589_nm": 1.93, "refractive_index_at_589_nm_by_polarisation": {"across c": 1.92, "along c": 1.94}, "birefringence_at_long_wavelengths": 0.018, "birefringence_at_589_nm": 0.017, "abbe_number": 32, "onset_of_direct_absorption_at_1_per_μm_eV": 5.52, "onset_above_band_gap_eV": 0.13, "onset_of_direct_absorption_at_10_per_μm_eV": 5.88, "direct_absorption_at_589_nm_per_μm": 0, "efficiency_of_an_ideal_solar_cell_0.5_μm_thick_by_direct_absorption_percent": 0.0}, "ground_state": {"method": "r²SCAN+rVV10", "program": "dft", "energy_above_hull_meV_per_atom": 0, "magnetic_order": "none"}, "notes_on_the_results": {"notes": ["Every transition is moved up by 0.54 eV, which makes the least direct gap 5.40 eV, as in HSE06. That is also its band gap.", "The transition across r²SCAN+rVV10's least direct gap, at Γ, is forbidden or nearly so: its Kane energy 2|p|²/m is under 0.01 eV. The first transition at that point whose mean Kane energy is 1 eV or more lies 0.13 eV higher.", "Some polarisation reaches 1 per μm at 5.51 eV, and at 6.05 eV all of them do, a spread of 0.53 eV. By axis, it is first reached at 5.51 eV across c and 6.05 eV along c.", "Up to 12 eV, the mean ε₂, smoothed by 0.1 eV, has a peak of 7.6 at 7.4 eV.", "Spin–orbit coupling, which is left out, narrows the least direct gap by 0.38 eV, and may move the onsets by as much."]}, "run_times": {"this_property": ["HSE06 single point with band energies (8 atoms, 36 k-points, bands at 2 k-points): 17 s on 16 vCPUs (AMD EPYC).", "r²SCAN+rVV10 single point with independent-particle optics, 2 runs (8 atoms, 144 k-points): 42 s (1 k-point for the optics, 45 empty bands) and 2.5 min (60 empty bands, k·p interpolation between the k-points) on 4 vCPUs.", "Together these used 17 vCPU-minutes."]}}